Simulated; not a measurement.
{"formula": "Ca2LaPt", "space_group": "Cmcm", "property": "magnetic ground state among collinear orders", "method": {"name": "r²SCAN", "program": "dft", "known_error": "On metals with no moment on V to Ni or in an f shell in our tests, it told rightly whether a magnet has a net moment or is an antiferromagnet in 4 of 7, gave moments to 7 of 18 that have no magnetic order, and made weak magnets' moments several times too large. Its competing phases and elements may have used any of our builds. Put on one zero, their energies agreed within 0.13 meV per atom in nine of ten, but about one magnetic run in fifty ended in another state."}, "notes": ["The moments are spins alone, and a site's is that within a sphere whose radius is about 0.4 of its atom's shortest bond.", "The values with spin–orbit coupling rest on a further run, with no atom moved and the spins started along c. All the others leave it out.", "The polarisation is averaged over about 0.1 eV."], "caution": "Some of these results are doubtful; see the notes after them.", "structure": {"cell": {"a": 4.007, "b": 13.044, "c": 9.831}, "sites": [["Ca", "8f", 0, 0.1487, 0.0712], ["La", "4c", 0, 0.4184, 0.25], ["Pt", "4c", 0, 0.764, 0.25]], "relaxed_in": "r²SCAN", "starting_structure": "a calculated one from the Alexandria database"}, "values": {"magnetic_order": "ferromagnetic", "kind_of_order_is_decided_in_this_method": false, "net_moment_μB_per_formula_unit": 0.52, "magnetisation_T": 0.047, "site_moments_μB": {"La": 0.08}, "spin_polarisation_at_fermi_level_percent": 15, "with_spin_orbit": {"net_spin_moment_μB_per_formula_unit": 0.43}, "without_it_on_the_same_k_points": {"net_spin_moment_μB_per_formula_unit": 0.49}, "list_of_orders": [{"order": "parallel spins", "energy_meV_per_magnetic_atom": 0}, {"order": "no moments", "energy_meV_per_magnetic_atom": 13.1}]}, "ground_state": {"method": "r²SCAN", "program": "dft", "energy_above_hull_meV_per_atom": 40}, "notes_on_the_results": {"notes": ["By their coarse meshes of k-points, the list's energies can be several meV off.", "The magnetic order is undecided, since a rougher run with opposed spins, which are slight within the atomic spheres, ended near or below parallel spins and wasn't followed up. The values are for the lowest of the other states. DFT often gives a metal weak moments that the real one lacks, so this one's may not be real.", "No state is clearly lower than this one, of those found from seven collinear starts. The list's distances and energies, per La, are from rougher runs with fewer k-points, on the structure relaxed from parallel spins. With the two compared states relaxed and with the full k-points, the best other state lies 10.6 meV per La higher. Most of the moment lies outside the spheres of the atoms that count as magnetic, so these energies aren't couplings between those atoms' spins. One rougher run, whose opposed spins are slight within the atomic spheres, ended 1.5 meV per La below parallel spins, and isn't counted among the other states. So parallel spins may lead by less or not at all."]}}